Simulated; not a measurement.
{"material": "amorphous SiO₂/largely crystalline HfO₂ with an oxide layer of 75% Cs and 25% Pb", "family": "dipole layers between amorphous silica and largely crystalline hafnia", "design": {"dopant": "Cs", "codopant": "Pb", "share": 25}, "added_cations_1e14_per_cm2": {"Cs": 5.44, "Pb": 1.81}, "method": "Learned potentials made this structure. NEP89 quenched the two films, and PET-MAD relaxed them, and then, with every mass set to 25 u, melted the middle of the stack at 5000 K, held it at 3200 K for 4.5 ps, cooled it to 1400 K in 9 ps and then to 100 K, and relaxed it. r²SCAN at 500 eV (PAW, Γ point, dipole correction) then relaxed it for up to 12 steps, towards 0.12 eV/Å. Atoms tagged 0 stayed where the potentials put them, and those tagged 2 moved as one body. The undoped stacks' and crystalline oxides' values were calculated beforehand in the DFT code, with the same PAW files. A threshold shift is the vacuum step of a blank, which is the same stack with a layer of HfO₂, less this stack's.", "check_against_measurements": "This method missed its check: for six elements, differences between mean shifts were 0.32 V off, where 0.25 was allowed and predicting no change gives 0.44. That supports a large change's direction, and not its size. The other quantities are unchecked. No measured shift was compared for Cs. No measured shift was compared for Pb.", "limits": "There is no silicon channel, gate metal or fixed charge, and the layer was put at the interface by hand. The potentials have no explicit long-range electrostatics. PET-MAD's energies favour large dipoles more than r²SCAN's do, so it probably exaggerates differences between layers. The slab's free faces can set its gap. The melt's height is fixed by an assumed volume for each oxide, which the added thickness mostly repeats.", "note": "This is one small glass. Its step scatters from glass to glass by 0.6 to 1.2 V, depending on the layer, so only the mean of many is a prediction. A state's shares are as the DFT code divides it among the atoms, and another division would give other shares.", "zero_of_the_shifts": "The blank only adds HfO₂ to HfO₂, which should shift nothing, yet its vacuum step lies 0.26 ± 0.05 V from that of the stack with no layer, for an unknown cause. So the zero of these shifts is unsure by about that much, and those from the blank were mostly more negative than the measured ones.", "threshold_shift_of_all_cells_V": {"mean": -2.036, "standard_error": 0.105, "cells": 127, "mean_from_the_stack_with_no_layer": -1.767}, "r2SCAN": {"vacuum_step_hafnia_less_silica_eV": -0.167, "slab_gap_eV": 3.472, "highest_filled_state_shares": {"Si": 0.0, "O": 0.95, "Hf": 0.05, "Cs": 0.0, "Pb": 0.0}, "lowest_empty_state_shares": {"Si": 0.13, "O": 0.51, "Hf": 0.01, "Cs": 0.33, "Pb": 0.02}, "threshold_shift_V": -1.612, "largest_force_left_eV_per_angstrom": 0.098, "dopants": {"Cs": {"effective_coordination_number": 6.09, "oxygen_bond_angstrom": 3.187, "share_of_its_oxygens_on_Si": 0.39, "share_of_its_oxygens_on_Hf": 0.61}, "Pb": {"effective_coordination_number": 3.72, "oxygen_bond_angstrom": 2.349, "share_of_its_oxygens_on_Si": 0.12, "share_of_its_oxygens_on_Hf": 0.88}}, "Si_O_Si_bridges": 47, "oxygens_on_one_Si": 2, "O_O_bonds": 0}, "structure_from_the_learned_potentials": {"cell_angstrom": [10.5, 10.5, 30.0], "elements": "Si O O Si O O O O O O O O O O Si O O O O Si O Si O Si O O O Si O O Si O Si Si O O O O O Si O O Si Si Si Si Si O O O O O O Si Si O O O Si Si Si Si O O O O O O Si Si O O O O O Hf O O Hf Hf O O O Hf Hf O Hf O Hf O O Hf O O O O O O O O O O Hf Hf O Hf O Hf Hf Hf O O Hf O O O O O O O O Hf O O O O O O Hf O O Hf O Hf Hf O Hf O Hf Hf Hf O O O O Cs Cs Cs O Pb O Pb Cs Cs Cs O O", "tags": "0110000011001011011111110101001001100110111010111110011011000011000001101222211212122212221112222212212111211111211122111211212112221111222121221111111111111", "positions_angstrom": [[5.218, 5.362, 7.825], [1.621, 6.339, 11.524], [8.094, 3.792, 9.05], [4.324, 3.213, 5.936], [1.137, 1.319, 5.751], [6.629, 0.207, 5.954], [0.399, 10.289, 7.906], [4.559, 6.758, 7.266], [2.56, 4.55, 9.697], [2.721, 0.949, 12.465], [2.836, 3.386, 5.294], [2.194, 7.564, 6.482], [1.033, 8.334, 9.711], [7.838, 1.337, 8.071], [1.539, 3.376, 9.136], [9.088, 6.117, 9.963], [4.456, 1.588, 6.064], [9.146, 9.276, 9.749], [5.995, 6.891, 11.692], [9.388, 1.562, 11.805], [5.433, 5.461, 9.433], [4.502, 9.736, 9.193], [3.709, 0.046, 10.328], [6.651, 2.661, 11.869], [0.028, 6.51, 5.333], [9.328, 10.497, 12.194], [10.154, 7.907, 7.487], [1.151, 7.89, 11.249], [5.563, 3.87, 5.06], [4.366, 4.037, 7.358], [1.812, 2.178, 11.791], [4.326, 9.26, 6.113], [7.028, 4.199, 5.761], [9.293, 4.935, 8.967], [10.164, 8.105, 11.93], [3.38, 8.829, 8.478], [7.637, 2.713, 5.97], [5.642, 8.82, 9.906], [5.584, 1.956, 12.777], [1.472, 2.885, 6.03], [4.056, 5.366, 11.699], [7.483, 8.862, 11.859], [5.955, 8.495, 11.451], [0.607, 7.782, 6.163], [2.565, 5.021, 11.242], [0.201, 0.11, 6.284], [9.007, 9.136, 11.362], [6.457, 4.304, 11.687], [0.313, 2.049, 12.407], [8.201, 2.452, 12.469], [2.232, 8.902, 11.974], [1.792, 2.91, 7.622], [9.182, 0.542, 5.973], [5.534, 5.468, 11.038], [7.977, 2.236, 9.373], [9.522, 5.233, 7.383], [6.698, 2.015, 10.367], [1.804, 2.122, 10.177], [10.381, 8.952, 8.719], [7.81, 1.194, 6.469], [5.103, 0.162, 6.506], [3.623, 8.076, 7.052], [0.098, 3.993, 9.401], [9.283, 1.695, 10.208], [5.194, 0.178, 8.114], [0.514, 9.245, 5.449], [6.644, 5.122, 7.057], [0.252, 3.848, 5.557], [9.777, 5.136, 5.796], [3.385, 10.059, 11.82], [2.171, 3.735, 12.206], [8.309, 4.967, 5.074], [4.602, 1.654, 19.681], [5.452, 8.487, 23.116], [5.454, 5.768, 22.931], [1.956, 7.023, 24.513], [1.955, 5.769, 22.931], [1.41, 7.391, 20.276], [7.314, 8.469, 19.367], [5.45, 1.767, 24.504], [7.136, 1.702, 20.872], [3.701, 0.474, 24.869], [3.738, 9.992, 21.236], [7.202, 9.605, 23.402], [0.203, 4.36, 23.419], [1.95, 3.242, 23.122], [0.145, 8.663, 19.374], [7.199, 2.915, 24.939], [8.949, 1.768, 24.507], [8.952, 3.246, 23.126], [8.918, 9.948, 19.155], [5.285, 1.163, 17.699], [8.017, 4.627, 18.457], [7.201, 8.169, 24.935], [1.946, 0.519, 22.918], [8.956, 5.774, 22.937], [8.949, 0.52, 22.918], [1.954, 8.49, 23.115], [7.263, 9.636, 21.238], [0.2, 2.914, 24.94], [5.451, 0.517, 22.917], [5.89, 10.011, 18.896], [3.702, 4.357, 23.411], [2.052, 0.465, 20.718], [9.548, 2.299, 19.844], [5.562, 5.489, 20.754], [3.704, 8.171, 24.934], [1.613, 5.482, 20.515], [7.969, 3.605, 16.649], [9.108, 6.391, 17.809], [0.139, 4.434, 21.361], [1.6, 10.103, 18.958], [5.453, 7.021, 24.514], [5.876, 7.29, 20.115], [3.616, 4.733, 21.171], [6.946, 2.039, 17.46], [7.199, 0.473, 24.874], [3.706, 5.726, 24.886], [7.51, 7.655, 17.548], [9.584, 2.526, 16.399], [0.116, 7.755, 17.583], [3.703, 9.606, 23.398], [7.262, 4.592, 21.269], [3.759, 2.538, 17.401], [7.203, 5.726, 24.892], [8.984, 7.37, 19.759], [8.953, 8.492, 23.124], [0.201, 10.07, 21.204], [8.959, 4.181, 20.221], [5.453, 3.242, 23.12], [0.21, 5.727, 24.895], [1.949, 1.767, 24.506], [5.273, 4.539, 19.088], [5.616, 0.416, 20.812], [8.788, 0.642, 20.785], [4.961, 0.487, 15.884], [0.204, 9.608, 23.4], [0.198, 0.473, 24.875], [8.955, 7.024, 24.52], [3.653, 3.433, 19.189], [7.202, 4.36, 23.416], [2.086, 2.344, 20.189], [3.7, 2.915, 24.935], [0.207, 8.17, 24.933], [2.428, 4.956, 18.754], [8.206, 10.343, 15.808], [1.5, 5.126, 15.913], [6.274, 6.606, 15.034], [8.935, 5.426, 16.078], [4.783, 2.609, 14.742], [10.398, 5.086, 19.005], [0.543, 2.568, 18.172], [9.269, 5.273, 12.679], [3.671, 7.916, 18.341], [2.027, 0.1, 15.688], [4.784, 9.297, 12.338], [6.611, 3.744, 15.202]]}, "structure_after_r2SCAN": {"cell_angstrom": [10.5, 10.5, 30.0], "elements": "Si O O Si O O O O O O O O O O Si O O O O Si O Si O Si O O O Si O O Si O Si Si O O O O O Si O O Si Si Si Si Si O O O O O O Si Si O O O Si Si Si Si O O O O O O Si Si O O O O O Hf O O Hf Hf O O O Hf Hf O Hf O Hf O O Hf O O O O O O O O O O Hf Hf O Hf O Hf Hf Hf O O Hf O O O O O O O O Hf O O O O O O Hf O O Hf O Hf Hf O Hf O Hf Hf Hf O O O O Cs Cs Cs O Pb O Pb Cs Cs Cs O O", "tags": "0110000011001011011111110101001001100110111010111110011011000011000001101222211212122212221112222212212111211111211122111211212112221111222121221111111111111", "positions_angstrom": [[5.218, 5.362, 7.825], [1.602, 6.358, 11.517], [8.068, 3.8, 9.035], [4.324, 3.213, 5.936], [1.137, 1.319, 5.751], [6.629, 0.207, 5.954], [0.399, 10.289, 7.906], [4.559, 6.758, 7.266], [2.527, 4.578, 9.665], [2.707, 0.978, 12.436], [2.836, 3.386, 5.294], [2.194, 7.564, 6.482], [1.038, 8.341, 9.7], [7.838, 1.337, 8.071], [1.514, 3.391, 9.127], [9.066, 6.135, 9.951], [4.456, 1.588, 6.064], [9.152, 9.294, 9.744], [5.966, 6.926, 11.671], [9.374, 1.606, 11.79], [5.414, 5.495, 9.418], [4.493, 9.746, 9.192], [3.706, 0.061, 10.323], [6.637, 2.716, 11.862], [0.028, 6.51, 5.333], [9.295, 10.543, 12.177], [10.154, 7.907, 7.487], [1.149, 7.908, 11.241], [5.563, 3.87, 5.06], [4.366, 4.037, 7.358], [1.796, 2.193, 11.759], [4.326, 9.26, 6.113], [7.028, 4.199, 5.761], [9.271, 4.943, 8.971], [10.177, 8.158, 11.933], [3.38, 8.829, 8.478], [7.637, 2.713, 5.97], [5.642, 8.842, 9.894], [5.583, 2.126, 12.86], [1.472, 2.885, 6.03], [4.032, 5.387, 11.658], [7.484, 8.88, 11.836], [5.957, 8.524, 11.433], [0.607, 7.782, 6.163], [2.536, 5.042, 11.214], [0.201, 0.11, 6.284], [9.007, 9.171, 11.359], [6.457, 4.338, 11.6], [0.305, 2.068, 12.396], [8.192, 2.5, 12.459], [2.253, 8.904, 11.953], [1.792, 2.91, 7.622], [9.182, 0.542, 5.973], [5.515, 5.506, 11.022], [7.956, 2.247, 9.372], [9.522, 5.233, 7.383], [6.688, 2.01, 10.382], [1.78, 2.125, 10.148], [10.381, 8.952, 8.719], [7.81, 1.194, 6.469], [5.103, 0.162, 6.506], [3.623, 8.076, 7.052], [0.072, 3.994, 9.385], [9.274, 1.728, 10.194], [5.194, 0.178, 8.114], [0.514, 9.245, 5.449], [6.644, 5.122, 7.057], [0.252, 3.848, 5.557], [9.777, 5.136, 5.796], [3.38, 10.088, 11.82], [2.156, 3.747, 12.155], [8.309, 4.967, 5.074], [4.19, 3.025, 19.425], [4.875, 9.757, 22.864], [4.876, 7.038, 22.68], [1.378, 8.293, 24.262], [1.377, 7.039, 22.68], [0.856, 8.605, 20.013], [6.753, 9.715, 19.158], [4.873, 3.037, 24.253], [6.632, 2.976, 20.626], [3.123, 1.744, 24.618], [3.167, 11.309, 20.956], [6.624, 10.875, 23.15], [-0.375, 5.63, 23.168], [1.372, 4.512, 22.871], [-0.427, 9.872, 19.133], [6.621, 4.185, 24.688], [8.372, 3.037, 24.256], [8.374, 4.516, 22.875], [8.355, 11.152, 18.907], [4.864, 2.414, 17.484], [7.504, 5.749, 18.211], [6.624, 9.439, 24.684], [1.368, 1.789, 22.667], [8.379, 7.044, 22.686], [8.371, 1.79, 22.667], [1.377, 9.759, 22.864], [6.696, 10.908, 20.994], [-0.378, 4.184, 24.689], [4.873, 1.786, 22.666], [5.338, 11.266, 18.692], [3.124, 5.627, 23.16], [1.46, 1.716, 20.464], [9.082, 3.512, 19.645], [4.986, 6.784, 20.523], [3.126, 9.441, 24.683], [1.067, 6.708, 20.279], [7.558, 4.724, 16.354], [8.48, 7.577, 17.611], [-0.43, 5.684, 21.109], [1.034, 11.296, 18.724], [4.875, 8.291, 24.263], [5.292, 8.594, 19.937], [3.059, 5.988, 20.9], [6.586, 3.162, 17.209], [6.621, 1.743, 24.623], [3.128, 6.996, 24.635], [6.886, 8.834, 17.353], [9.205, 3.781, 16.011], [-0.495, 8.942, 17.348], [3.126, 10.876, 23.146], [6.669, 5.856, 21.012], [3.395, 3.839, 17.076], [6.626, 6.996, 24.64], [8.4, 8.574, 19.538], [8.376, 9.762, 22.872], [-0.375, 11.282, 20.957], [8.366, 5.356, 20.02], [4.875, 4.512, 22.869], [-0.367, 6.997, 24.643], [1.371, 3.037, 24.255], [4.716, 5.954, 18.779], [5.074, 1.715, 20.581], [8.254, 1.872, 20.532], [4.518, 1.581, 15.75], [-0.374, 10.878, 23.148], [-0.38, 1.743, 24.624], [8.378, 8.294, 24.268], [3.19, 4.724, 18.854], [6.624, 5.63, 23.165], [1.608, 3.566, 19.848], [3.122, 4.185, 24.684], [-0.37, 9.44, 24.682], [1.855, 6.179, 18.477], [7.691, 11.42, 15.541], [0.922, 6.77, 15.726], [5.588, 7.566, 15.051], [8.372, 6.644, 15.85], [4.515, 3.45, 14.375], [9.838, 6.28, 18.776], [0.07, 4.086, 17.994], [8.947, 5.472, 12.848], [3.143, 9.2, 18.119], [1.402, 1.584, 15.716], [4.796, 9.338, 12.332], [6.311, 4.695, 14.814]]}, "run_times": ["melt and quench of 2 cells with the learned potential PET-MAD, 64 runs (157 atoms): 2,016 to 4,639 s each on 4 vCPUs (AMD EPYC, Intel Xeon).", "r²SCAN relaxation, 127 runs (157 atoms): 111 to 1,214 s each on 16 vCPUs (AMD EPYC, Intel Xeon).", "HSE06 single point, 4 runs (157 atoms): 427 to 659 s each on 16 vCPUs (AMD EPYC)."]}